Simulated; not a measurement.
{"formula": "PO2F", "space_group": "P2_12_12_1", "property": "dielectric response", "method": {"name": "r²SCAN perturbation theory for the field, and r²SCAN+rVV10 finite displacements for the vibrations, at 0 K", "program": "dft", "known_error": "In our tests against measurements, in r²SCAN, electronic permittivities of main-group and closed-shell compounds were typically 4% too high (65 crystals), and static ones under 20 were 4% off (85, mostly measured at room temperature)."}, "notes": ["The indices and the reflectance, at normal incidence, hold well below the gap and above the vibrations, and the polarisability is by Clausius and Mossotti's relation. A single permittivity is a mean over directions, and the single index and the reflectance follow from the mean electronic permittivity. The principal indices are listed lowest first, and the birefringence is their spread.", "Tensors have x along a and y in the plane of a and b, and a Born tensor is that of the atom at its site's listed position, with a row for each direction of the field. An element's sites are numbered in the structure's order.", "The listed frequencies are harmonic, at Γ and transverse, with each degenerate set given once. Stability away from Γ wasn't calculated.", "The static permittivity is for a cell that keeps its shape, so it leaves out any part from a piezoelectric strain.", "The remaining notes are on the crystal's structure and ground state.", "The gap in r²SCAN+rVV10 is typically 20 to 30% too narrow, by our tests."], "caution": "The crystal's structure or ground state is in some doubt; see the notes after the results.", "structure": {"cell": {"a": 4.597, "b": 4.745, "c": 8.902}, "sites": [["P", "4a", 0.3104, 0.1588, 0.0941], ["O", "4a", 0.134, 0.2812, 0.9558], ["O", "4a", 0.2365, 0.2608, 0.2421], ["F", "4a", 0.2192, 0.158, 0.5698]], "relaxed_in": "r²SCAN+rVV10", "starting_structure": "a calculated one from the Open Quantum Materials Database"}, "values": {"static_permittivity": 4.45, "electronic_permittivity": 2.32, "ionic_permittivity": 2.13, "refractive_index": 1.52, "principal_refractive_indices": [1.472, 1.544, 1.549], "birefringence": 0.076, "reflectance_below_the_gap": 0.043, "electronic_polarisability_Å3_per_formula_unit": 3.53, "static_permittivity_tensor": [[5.48, 0, 0], [0, 4.33, 0], [0, 0, 3.52]], "electronic_permittivity_tensor": [[2.4, 0, 0], [0, 2.17, 0], [0, 0, 2.38]], "born_charges_e": [{"site": "P", "mean": 3.56, "tensor": [[4.06, -0.18, 0.46], [0.04, 3.09, -0.1], [-0.27, -0.32, 3.54]]}, {"site": "O1", "mean": -1.66, "tensor": [[-2.51, 0.49, -1.13], [0.42, -0.84, 0.34], [-0.85, 0.34, -1.63]]}, {"site": "O2", "mean": -1.09, "tensor": [[-1.02, 0.02, -0.04], [-0.01, -0.92, -0.11], [0.08, -0.1, -1.33]]}, {"site": "F", "mean": -0.81, "tensor": [[-0.53, -0.04, 0.05], [-0.04, -1.32, 0.18], [-0.01, 0.02, -0.58]]}], "infrared_active_frequencies_cm-1": [55, 63, 96, 109, 113, 135, 186, 251, 253, 281, 294, 334, 378, 388, 391, 397, 467, 487, 490, 553, 566, 607, 772, 785, 910, 911, 965, 971, 1103, 1125, 1354, 1399, 1404], "permittivity_that_each_adds": [0.38, 0.05, 0.03, 0.0, 0.03, 0.0, 0.13, 0.02, 0.0, 0.0, 0.0, 0.12, 0.05, 0.0, 0.08, 0.06, 0.41, 0.09, 0.01, 0.05, 0.0, 0.03, 0.04, 0.0, 0.1, 0.0, 0.07, 0.19, 0.05, 0.04, 0.08, 0.0, 0.0], "other_optical_frequencies_cm-1": [70, 75, 96, 199, 333, 376, 383, 468, 604, 956, 970, 1375], "highest_polar_longitudinal_frequency_cm-1": 1428}, "ground_state": {"method": "r²SCAN+rVV10", "program": "dft", "energy_above_hull_meV_per_atom": 15, "magnetic_order": "none"}, "notes_on_the_results": {"notes": ["Of the 2.13 that the ions add to the mean permittivity, 0.41 comes from the vibration at 467 cm⁻¹ (kinetic energy 48% O, 41% P and 10% F), 0.38 from that at 55 cm⁻¹ (75% O, 14% F and 11% P) and 0.19 from that at 971 cm⁻¹ (55% O, 25% P and 20% F). The polar vibrations' mean frequency, weighted by what each adds and taken over inverse squares, is 117 cm⁻¹.", "The lowest optical vibration's kinetic energy is 75% O, 14% F and 11% P, and the highest one's 56% O and 44% P.", "The remaining notes are on the crystal's structure and ground state.", "The crystal's relaxation moved far from the starting structure."]}, "run_times": {"this_property": ["r²SCAN+rVV10 finite-difference Γ-point phonons with their ground state (16 atoms, 48 k-points): 69 s on 16 vCPUs (Intel Xeon).", "r²SCAN DFPT permittivity and Born charges with their ground state (16 atoms, 48 k-points, further k-points of its own for the field's response): 12 s on 16 vCPUs (AMD EPYC).", "Together these used 22 vCPU-minutes."]}}